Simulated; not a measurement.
{"formula": "CoTiO3", "space_group": "R-3", "property": "the optical frequencies, with the atoms that move in each", "method": {"name": "lattice dynamics at Γ, starting from the crystal as relaxed in revPBE+D3", "program": "our DFT code", "run_in": "revPBE+D3", "as_run": ["Our DFT code calculated the vibrations at Γ by perturbation theory in revPBE+D3, for the relaxed crystal, in its magnetic order."], "in_general": "The harmonic frequencies at the zone centre of the primitive cell are calculated in the ground state's own method and magnetic order, for a metal or an insulator. They leave out the longitudinal shift, anharmonicity and the rest of the zone, so they can't show that a crystal is stable. Against 15 or more crystals' measurements, r²SCAN's and HSE06's highest frequency was typically 2 or 3% off, more if soft. Our DFT code gives the force constants, or VASP the forces on displaced atoms, from which our own scripts take them. The scripts impose the crystal's symmetry and the acoustic sum rule, and find the modes."}, "notes": ["Our DFT code calculated the vibrations at Γ by perturbation theory in revPBE+D3, for the relaxed crystal, in its magnetic order."], "caution": "Some of these results are doubtful; see the notes after them.", "values": {"lowest_optical_vibration_at_Γ_in_cm⁻¹": 145, "highest_vibration_at_Γ_without_the_longitudinal_shift_in_cm⁻¹": 648}, "structure": {"cell": {"a": 5.071, "c": 13.928}, "sites": [["Co", "6c", 0, 0, 0.1432], ["Ti", "6c", 0, 0, 0.355], ["O", "18f", 0.0173, 0.3669, 0.9206]], "relaxed_in": "revPBE+D3", "starting_structure": "a measured one from the Crystallography Open Database"}, "notes_on_the_results": {"notes": ["Optical vibrations at Γ in cm⁻¹, each with the element that has the largest share of its kinetic energy: 145 (92% Co), 174 (×2, 86% Co), 211 (50% Co), 214 (×2, 41% Co), 218 (90% Ti), 249 (×2, 90% O), 284 (×2, 70% O), 311 (×2, 50% Ti), 353 (54% O), 367 (99% O), 391 (×2, 93% O), 441 (×2, 69% O), 450 (98% O), 454 (72% O), 491 (×2, 87% O), 580 (×2, 87% O), 639 (95% O), 648 (99% O). In a polar crystal these are the transverse frequencies.", "Each element's frequency in cm⁻¹, if one of its atoms moved in every primitive cell, all in step, with the other atoms held, as a root mean square over sites and directions: Co 193, Ti 317 and O 426. The root mean square of all the frequencies at Γ, with the three acoustic ones as zero, is 369 cm⁻¹."], "on_the_method": {"caveats": ["D3's coefficients change steeply with this crystal's size, which may have given it a false cell, energy, modulus or magnetic order."]}}, "run_times": {"this_calculation": ["Our DFT code, revPBE+D3 DFPT Γ-point phonons with their ground state (20 atoms, 242 k-points, spin-polarised): 43 min on 16 vCPUs (Intel Xeon)."]}}